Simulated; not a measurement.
{"formula": "AgAuIn4", "space_group": "P4/mmm", "property": "Bader charges", "method": {"name": "r²SCAN, with Bader's analysis of the density", "program": "our DFT code", "known_error": "In our tests on over 100 crystals, our DFT code's and VASP's mean charges of an element differed by 0.01 e in the median, and by about 0.3 e at most, in perchlorates, where our DFT code's match a calculation with all the electrons."}, "notes": ["A Bader charge is not an oxidation state: in a salt it's usually smaller, and in an alloy it also counts how the atoms share the space.", "Our own script averages the atoms' charges, and gives any maximum of the density on a bond between two like atoms of a non-metal or metalloid to those atoms.", "Electrons between the atoms, as in an electride, count as an atom's unless the density has a maximum there.", "The values leave out spin–orbit coupling."], "values": {"mean_charges_e": {"Ag": -0.62, "Au": -1.09, "In": 0.43}, "mean_basin_volumes_Å3": {"Ag": 22.7, "Au": 26.4, "In": 23.5}}, "structure": {"cell": {"a": 4.67, "c": 6.569}, "sites": [["Ag", "1a", 0, 0, 0], ["Au", "1d", 0.5, 0.5, 0.5], ["In", "4i", 0, 0.5, 0.2506]], "relaxed_in": "r²SCAN", "starting_structure": "a calculated one from the Alexandria database"}, "ground_state": {"method": "r²SCAN", "program": "our DFT code", "energy_above_hull_meV_per_atom": 4, "magnetic_order": "none"}, "run_times": {"this_property": ["Our DFT code, r²SCAN single point with Bader charges (6 atoms, 640 k-points): 17 s on 4 vCPUs (AMD EPYC)."]}}